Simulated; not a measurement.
{"formula": "MnNiZnGa", "space_group": "F-43m", "property": "magnetocrystalline anisotropy and orbital moments", "method": {"name": "r²SCAN with spin–orbit coupling, by second variation with a local stand-in for r²SCAN's exchange–correlation kernel in the spins' response", "program": "dft", "known_error": "We haven't tested its orbital moments against measurements."}, "notes": ["Orbital moments are means over a site's atoms, within atomic spheres, in second variation, and positive where parallel to the atom's spin.", "The finest k-mesh has 729 points, with 42 empty bands and a smearing of 0.1 eV.", "The remaining notes are on the crystal's structure and ground state.", "r²SCAN can give a metal moments that are too large, or that the real one lacks, and can choose the wrong order."], "structure": {"cell": {"a": 5.916}, "sites": [["Mn", "4a", 0, 0, 0], ["Ni", "4b", 0.5, 0.5, 0.5], ["Zn", "4c", 0.25, 0.25, 0.25], ["Ga", "4d", 0.75, 0.75, 0.75]], "relaxed_in": "r²SCAN", "starting_structure": "a calculated one from the Open Quantum Materials Database"}, "values": {"anisotropy_constant_MJ_per_m3": null, "spin_magnetisation_T": 0.93, "orbital_moments_μB": {"spins along a": {"Mn": 0.008, "Ni": 0.027}}}, "ground_state": {"method": "r²SCAN", "program": "dft", "energy_above_hull_meV_per_atom": 64, "magnetic_order": "ferromagnetic"}, "notes_on_the_results": {"notes": ["Spin–orbit coupling is added to the collinear state by second variation. In r²SCAN the spin moments within atomic spheres are Mn 3.72, Ni 0.39, Ga −0.04 μB.", "The crystal and its order are cubic, so to second order in the coupling no direction is favoured. The fourth-order constant that is left isn't calculated. In a metal it is usually some hundredths of a MJ/m³, but can be much more where an atom has a large orbital moment."]}, "run_times": {"this_property": ["r²SCAN single point with force-theorem magnetic anisotropy (4 atoms, 9×9×9 k-mesh, spin-polarised): 36 s on 4 vCPUs (Intel Xeon)."]}}